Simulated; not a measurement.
{"formula": "C14H8Cl2N2O2", "space_group": "P2_1/c", "property": "relaxed structure and formation energy", "method": {"name": "r²SCAN+rVV10", "program": "dft", "known_error": "On molecular and organic crystals with hydrogen in our tests, none with a Hubbard U, it put 14 formation energies 0.1 eV per atom below their measured enthalpies, and made volumes 5% too small, on average. Its competing phases and elements may have used any of our builds. Put on one zero, their energies agreed within 0.13 meV per atom in nine of ten, but about one magnetic run in fifty ended in another state."}, "notes": ["The hull is built from a list of measured and predicted phases of these elements, in the same method. Most of those were relaxed by a learned potential and then loosely by DFT, which in a few left the potential's cell as it was.", "The formation energy leaves out zero-point energy, which matters with so much hydrogen.", "The cohesive energy is relative to free atoms, and not to free molecules.", "An organic compound can lie far above the hull and still keep, since its bonds change only over high barriers.", "The groups are judged by their atoms' distances, and leave out bonds to metals.", "A label such as C1 counts that element's sites, in the structure's order.", "The formation energy is relative to graphite, H₂ molecules, O₂ molecules, N₂ molecules and Cl₂ molecules.", "Our list of phases has no other structure of this formula, so none was compared.", "In a crystal of molecules, the gap in r²SCAN+rVV10 was typically 35 to 45% narrower than by G₀W₀ in our tests."], "values": {"formation_energy_eV_per_atom": -0.089, "energy_above_hull_meV_per_atom": 362, "cohesive_energy_eV_per_atom": 5.25, "band_gap_eV": 2.12, "gap_is_direct": true, "least_direct_gap_eV": 2.12, "density_g_per_cm3": 1.65, "volume_Å3_per_atom": 11.07, "magnetic_order": "none", "covalent_groups_of_non_metals_per_formula_unit": {"C14H8Cl2N2O2": 1}, "dimensions_of_bonding": 0, "is_polar": false, "nearest_neighbours_Å": {"C–H": 1.08, "C–O": 1.19, "N–N": 1.25, "C–C": 1.38, "C–Cl": 1.8}, "neighbours": {"C1, C2, C5 and C6": "1 H at 1.08 Å and 2 C at 1.38 to 1.41 Å (C–C–C 119 to 120°)", "C3": "1 O at 1.19 Å, 1 C at 1.47 Å (O–C–C 126°) and 1 Cl at 1.80 Å", "C4": "3 C (1 at 1.39, 1 at 1.41 and 1 at 1.47 Å)", "C7": "2 C at 1.40 Å and 1 N at 1.41 Å", "H1, H2, H3 and H4": "1 C at 1.08 Å", "O": "1 C at 1.19 Å", "N": "1 N at 1.25 Å and 1 C at 1.41 Å (N–N–C 114°)", "Cl": "1 C at 1.80 Å"}, "lowest_mixture_of_other_formulas": [{"formula": "C", "share_of_atoms": 0.464}, {"formula": "NH4Cl", "space_group": "P-43m", "share_of_atoms": 0.429, "formation_energy_eV_per_atom": -0.706, "structure_is_from": "the Materials Project"}, {"formula": "CO2", "space_group": "Pa-3", "share_of_atoms": 0.107, "formation_energy_eV_per_atom": -1.384, "structure_is_from": "the Materials Project"}], "energy_above_that_mixture_meV_per_atom": 362}, "structure": {"cell": {"a": 12.559, "b": 3.728, "c": 16.361, "beta": 125.99}, "sites": [["C", "4e", 0.1244, 0.1847, 0.4595], ["C", "4e", 0.1261, 0.1061, 0.3777], ["C", "4e", 0.2229, 0.0744, 0.1285], ["C", "4e", 0.2337, 0.1494, 0.0453], ["C", "4e", 0.2367, 0.1867, 0.381], ["C", "4e", 0.3442, 0.065, 0.049], ["C", "4e", 0.3458, 0.1504, 0.9666], ["H", "4e", 0.0391, 0.1198, 0.4576], ["H", "4e", 0.0416, -0.0228, 0.3118], ["H", "4e", 0.2405, 0.1257, 0.318], ["H", "4e", 0.4283, 0.568, 0.6138], ["O", "4e", 0.1319, 0.1481, 0.1305], ["N", "4e", 0.4532, 0.0827, 0.9625], ["Cl", "4e", 0.3619, 0.6518, 0.7357]], "relaxed_in": "r²SCAN+rVV10", "before_relaxation": {"source": "a measured one from the Crystallography Open Database", "space_group": "P2_1/c", "cell": {"a": 12.751, "b": 3.912, "c": 16.655, "beta": 126.19}, "sites": [["C", "4e", 0.1292, 0.1879, 0.4573], ["C", "4e", 0.1323, 0.1176, 0.3779], ["C", "4e", 0.2233, 0.0837, 0.1232], ["C", "4e", 0.235, 0.1528, 0.0416], ["C", "4e", 0.241, 0.2006, 0.3816], ["C", "4e", 0.3446, 0.0682, 0.0462], ["C", "4e", 0.3461, 0.1448, 0.9655], ["H", "4e", 0.0566, 0.1295, 0.4547], ["H", "4e", 0.0612, 0.0137, 0.3214], ["H", "4e", 0.2428, 0.1522, 0.3278], ["H", "4e", 0.4155, 0.5378, 0.6023], ["O", "4e", 0.1344, 0.1568, 0.1247], ["N", "4e", 0.4542, 0.0708, 0.9625], ["Cl", "4e", 0.3579, 0.6294, 0.7287]]}}, "measured": ["Measured at 294 K: a = 12.751 Å, b = 3.912 Å, c = 16.655 Å and β = 126.19° (Acta Crystallographica E, 2007; COD 2214776). The relaxed volume is 7.6% smaller. In the measured cell, the relaxed fractional coordinates put every atom but H within 0.13 Å of its measured place, and every H within 0.26 Å. A measured place of H is often rough, above all where it was found with X-rays, which hardly see H and put it too near the atom that it is bonded to. One N atom's nearest N in the measured crystal lies at 1.23 Å, and in the relaxed one those two lie 1.25 Å apart. Either the calculation or the measurement may be at fault, since published coordinates are often much less sure than the cell."], "notes_on_the_results": {"notes": ["DFT reaches this structure both by itself and after a learned potential has taken the relaxation's first steps. No distortion of lower symmetry was looked for, except any that an order of spins or orbitals brings, so the crystal may be unstable against one.", "Its volume ends 8% smaller than in the measured structure from which it began. The calculation leaves out thermal and zero-point expansion.", "The strongest bonds, judged by their lengths, form separate C₁₄H₈O₂N₂Cl₂ groups, and the shortest contact between those is H–H at 2.30 Å. Between atoms other than H it is C–O at 3.15 Å.", "No moments survive from a start with parallel spins.", "The band gap is direct, at the zone-boundary point k = (0.5, 0.5, −0.5). Here k is in the reciprocal axes of the conventional cell."]}, "run_times": {"relaxation_and_ground_state": ["The learned potential PET-MAD, first guess at the structure, which DFT may not use (56 atoms): 18 s on 4 vCPUs (Intel Xeon).", "r²SCAN+rVV10 single point, 2 runs (56 atoms, 18 k-points, spin-polarised): 11 to 14 s each on 16 vCPUs (AMD EPYC).", "r²SCAN+rVV10 relaxation, 5 runs (56 atoms): from 7 s (18 k-points, 2 steps) to 29 s (18 k-points, 12 steps) on 16 vCPUs (AMD EPYC), summing to 86 s.", "r²SCAN+rVV10 single point with band energies, 2 runs (56 atoms, 18 k-points): 12 s (bands at 24 k-points) and 18 s (bands at 56 k-points) on 16 vCPUs (AMD EPYC).", "Together these used 39 vCPU-minutes."]}}